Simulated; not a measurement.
{"conductor": "W (bcc)", "space_group": "Im-3m (229)", "shape": "a free-standing (100) film", "atoms_in_the_bare_cut's_repeat": "W11", "nominal_thickness_nm_at_r²SCAN's_lattice": 1.75, "series": ["The (100) films of W (bcc)", "Conductors' bare films of about 1.8 nm in thickness"], "about": "The ballistic conductance counts the channels that are open along the current, with the atoms at rest. It's the most that this perfect periodic structure could pass, with ideal contacts, and isn't a resistivity: a real line conducts far less once it's longer than a mean free path, and roughness can scatter its surface's states most.", "method": "Plane-wave PAW DFT in VASP, in r²SCAN, PBEsol, RPBE and PBEsol+SOC, at 450 eV, with the datasets W_sv, about 15 Å of vacuum and no dipole correction. The structure is r²SCAN's, and in PBEsol and RPBE it's scaled evenly to that method's own bulk volume, without being relaxed again. PBEsol+SOC adds spin–orbit coupling to PBEsol's converged potential, without further self-consistency. The self-consistent run, which gives the work function, has a Gaussian smearing of 0.06 eV, and k-points that span 60 Å or more. In its fixed potential we took the bands and their slopes at 984 k-points in r²SCAN, on a mesh that is 3 times as fine near the Fermi level. Our own script then continued each level linearly across its cell of that mesh, found the chemical potential at 300 K, and averaged the number of open channels over the electrons' energies. The bulk's values are calculated likewise, along the same direction. The nominal thickness is that of a layer that holds the conductor's atoms at the bulk's mean volume for an atom. The excess energy is at 0 K, over as much of the bulk crystal as its atoms make. 1 fΩ m² is 10⁻¹⁵ Ω m², and one quantum is 77.5 µS.", "structure_found_by": "It's a flat cut through the crystal. It keeps r²SCAN's bulk lattice along its plane, in the shortest repeat. PBEsol relaxed all its atoms, both as cut and from a shaken start with no symmetry. The shaken one ended no lower, to within 5 meV, so r²SCAN then relaxed the other. Longer repeats and other packings weren't searched, so it needn't be the lowest form, and a real film might reconstruct or break up. r²SCAN's relaxation has 0.1 eV of smearing, and k-points that span 40 Å or more. With those it also tried a start with parallel moments and one with mixed signs. No moment of 0.1 μB stayed that lowers the cell by 3 meV, so the final runs start with no spin.", "tests": "Our sums gave free electrons' exact conductance within 1% in one, two and three dimensions, but they can miscount at a node or a small gap, usually upwards, unless the mesh there is very fine. Several metals' bulk conductances are within about 1% of those that a second code, our DFT code, gave by another method, and CoSi's and CuAl2's within 3%. A finer mesh moved most tested bulks' by at most about 1%. In seven films, of Cu, Ru, Mo, NiAl, MoP, CoSi and NbAs, a cutoff of 600 eV, 5 Å more vacuum, denser k-points or a finer mesh for the bands moved r²SCAN's conductance by at most 1.1%, its excess energy by 0.4% and its work function by 0.03 eV (0.7%). ", "lab_check": "The conductance hasn't been checked against measurements. The work functions missed our check, on 24 clean faces of ten elements, in films of 1.5 nm or more, against Derry, Kern and Worth's recommended values (as arXiv:1902.07811 quotes them). On average r²SCAN's were 0.28 eV (5.9%) off, PBEsol's 0.20 eV (4.2%) and RPBE's 0.41 eV (8.7%), mostly too low, where our mark was 5%. Their changes between faces were 38 to 43% off, against a mark of 35%, though about 89% had the right sign.", "results": {"r²SCAN": {"ballistic_conductance_along": {"[001]": {"in_quanta_of_2e2_over_h_per_nm_of_width": 15.2, "per_area_of_the_cross_section_per_fOhm_m2": 0.674, "the_bulk's_per_fOhm_m2": 0.875, "over_the_bulk's": 0.769, "quanta_with_the_chemical_potential_shifted_by_eV": {"-0.2": 17.0, "-0.1": 15.1, "+0.1": 16.5, "+0.2": 16.1}, "conductivity_over_the_bulk's_if_all_states_had_one_lifetime": 0.368}, "[011]": {"in_quanta_of_2e2_over_h_per_nm_of_width": 14.8, "per_area_of_the_cross_section_per_fOhm_m2": 0.656, "the_bulk's_per_fOhm_m2": 0.791, "over_the_bulk's": 0.828, "quanta_with_the_chemical_potential_shifted_by_eV": {"-0.2": 16.8, "-0.1": 15.3, "+0.1": 15.6, "+0.2": 15.4}, "conductivity_over_the_bulk's_if_all_states_had_one_lifetime": 0.368}}, "density_of_states_at_the_chemical_potential_per_eV_and_atom_of_the_conductor": 0.648, "the_bulk's_density_of_states": 0.37, "work_function_eV": 4.04, "excess_energy_eV_per_atom": 0.501, "excess_energy_per_nominal_surface_J_m2": 4.38}, "PBEsol": {"lengths_scaled_by": 0.9949, "ballistic_conductance_along": {"[001]": {"in_quanta_of_2e2_over_h_per_nm_of_width": 16.6, "per_area_of_the_cross_section_per_fOhm_m2": 0.741, "the_bulk's_per_fOhm_m2": 0.989, "over_the_bulk's": 0.749, "quanta_with_the_chemical_potential_shifted_by_eV": {"-0.2": 18.0, "-0.1": 16.1, "+0.1": 17.1, "+0.2": 17.1}, "conductivity_over_the_bulk's_if_all_states_had_one_lifetime": 0.385}, "[011]": {"in_quanta_of_2e2_over_h_per_nm_of_width": 16.3, "per_area_of_the_cross_section_per_fOhm_m2": 0.726, "the_bulk's_per_fOhm_m2": 0.907, "over_the_bulk's": 0.801, "quanta_with_the_chemical_potential_shifted_by_eV": {"-0.2": 17.9, "-0.1": 16.3, "+0.1": 16.3, "+0.2": 16.5}, "conductivity_over_the_bulk's_if_all_states_had_one_lifetime": 0.385}}, "density_of_states_at_the_chemical_potential_per_eV_and_atom_of_the_conductor": 0.693, "the_bulk's_density_of_states": 0.442, "work_function_eV": 4.19, "excess_energy_eV_per_atom": 0.492, "excess_energy_per_nominal_surface_J_m2": 4.35}, "RPBE": {"lengths_scaled_by": 1.008, "ballistic_conductance_along": {"[001]": {"in_quanta_of_2e2_over_h_per_nm_of_width": 15.5, "per_area_of_the_cross_section_per_fOhm_m2": 0.681, "the_bulk's_per_fOhm_m2": 0.901, "over_the_bulk's": 0.756, "quanta_with_the_chemical_potential_shifted_by_eV": {"-0.2": 17.0, "-0.1": 15.3, "+0.1": 16.6, "+0.2": 16.4}, "conductivity_over_the_bulk's_if_all_states_had_one_lifetime": 0.374}, "[011]": {"in_quanta_of_2e2_over_h_per_nm_of_width": 15.1, "per_area_of_the_cross_section_per_fOhm_m2": 0.666, "the_bulk's_per_fOhm_m2": 0.819, "over_the_bulk's": 0.813, "quanta_with_the_chemical_potential_shifted_by_eV": {"-0.2": 16.8, "-0.1": 15.5, "+0.1": 15.7, "+0.2": 15.9}, "conductivity_over_the_bulk's_if_all_states_had_one_lifetime": 0.374}}, "density_of_states_at_the_chemical_potential_per_eV_and_atom_of_the_conductor": 0.707, "the_bulk's_density_of_states": 0.428, "work_function_eV": 3.92, "excess_energy_eV_per_atom": 0.444, "excess_energy_per_nominal_surface_J_m2": 3.83}, "PBEsol+SOC": {"lengths_scaled_by": 0.9949, "ballistic_conductance_along": {"[001]": {"in_quanta_of_2e2_over_h_per_nm_of_width": 11.5, "per_area_of_the_cross_section_per_fOhm_m2": 0.513, "the_bulk's_per_fOhm_m2": 0.89, "over_the_bulk's": 0.576, "quanta_with_the_chemical_potential_shifted_by_eV": {"-0.2": 13.8, "-0.1": 12.6, "+0.1": 12.7, "+0.2": 13.9}, "conductivity_over_the_bulk's_if_all_states_had_one_lifetime": 0.297}, "[011]": {"in_quanta_of_2e2_over_h_per_nm_of_width": 11.3, "per_area_of_the_cross_section_per_fOhm_m2": 0.502, "the_bulk's_per_fOhm_m2": 0.824, "over_the_bulk's": 0.61, "quanta_with_the_chemical_potential_shifted_by_eV": {"-0.2": 13.8, "-0.1": 12.7, "+0.1": 12.5, "+0.2": 13.7}, "conductivity_over_the_bulk's_if_all_states_had_one_lifetime": 0.297}}, "density_of_states_at_the_chemical_potential_per_eV_and_atom_of_the_conductor": 0.523, "the_bulk's_density_of_states": 0.411}}, "agreement_on_the_conductance_per_area": {"[001]": {"range_across_methods_as_percent_of_their_mean": 35, "it_is": "below the bulk's in every method"}, "[011]": {"range_across_methods_as_percent_of_their_mean": 35, "it_is": "below the bulk's in every method"}}, "inside_the_film": {"about": "In r²SCAN. The shares of the conductance along [001] weigh each state by its projections on the atoms' spheres, which favour d orbitals.", "layers": 11, "spacings_of_the_top_layers_in_the_bulk_and_here_A": [[1.586, 1.395], [1.586, 1.634], [1.586, 1.561]], "percent_of_the_conductance_by_layer_from_the_top": [["W", 25.1], ["W", 4.4], ["W", 8.7], ["W", 4.1], ["W", 5.5], ["W", 4.4], ["W", 5.5], ["W", 4.1], ["W", 8.7], ["W", 4.4], ["W", 25.1]]}, "structure_in_r²SCAN": {"repeat_A": [[3.1728, 0.0, 0.0], [0.0, 3.1728, 0.0]], "currents'_directions": {"[001]": [1.0, 0.0, 0.0], "[011]": [0.707, -0.707, 0.0]}, "atoms_A": [["W", 0.0, 0.0, 7.684], ["W", 1.586, 1.586, 9.08], ["W", 0.0, 0.0, 10.713], ["W", 1.586, 1.586, 12.274], ["W", 0.0, 0.0, 13.869], ["W", 1.586, 1.586, 15.45], ["W", 0.0, 0.0, 17.031], ["W", 1.586, 1.586, 18.626], ["W", 0.0, 0.0, 20.187], ["W", 1.586, 1.586, 21.82], ["W", 0.0, 0.0, 23.216]]}, "run_times": ["r²SCAN relaxation of a bulk crystal, in VASP, 2 runs (1 atoms): 13 to 32 s each on 16 vCPUs (AMD EPYC, Intel Xeon).", "r²SCAN bands of a bulk crystal, in VASP (1 atoms): 272 s on 16 vCPUs (AMD EPYC).", "PBEsol relaxation of a bulk crystal, in VASP, 2 runs (1 atoms): 5 to 12 s each on 16 vCPUs (AMD EPYC).", "PBEsol bands of a bulk crystal, in VASP (1 atoms): 67 s on 16 vCPUs (Intel Xeon).", "RPBE relaxation of a bulk crystal, in VASP, 2 runs (1 atoms): 11 to 16 s each on 16 vCPUs (AMD EPYC, Intel Xeon).", "RPBE bands of a bulk crystal, in VASP (1 atoms): 48 s on 16 vCPUs (Intel Xeon).", "PBEsol bands with spin–orbit coupling of a bulk crystal, in VASP (1 atoms): 193 s on 16 vCPUs (Intel Xeon).", "PBEsol relaxation of a film, in VASP, 2 runs (11 atoms): 215 to 1,049 s each on 16 vCPUs (AMD EPYC, Intel Xeon).", "r²SCAN relaxation of a film, in VASP (11 atoms): 632 s on 16 vCPUs (Intel Xeon).", "r²SCAN single point of a film, in VASP, 2 runs (11 atoms): 2,239 to 2,873 s each on 16 vCPUs (Intel Xeon).", "r²SCAN bands of a film, in VASP (11 atoms): 6,819 s on 16 vCPUs (Intel Xeon).", "r²SCAN single point of a bulk crystal, in VASP (1 atoms): 37 s on 16 vCPUs (AMD EPYC).", "PBEsol bands of a film, in VASP (11 atoms): 2,793 s on 16 vCPUs (Intel Xeon).", "PBEsol single point of a bulk crystal, in VASP (1 atoms): 30 s on 16 vCPUs (Intel Xeon).", "RPBE bands of a film, in VASP (11 atoms): 3,094 s on 16 vCPUs (Intel Xeon).", "RPBE single point of a bulk crystal, in VASP (1 atoms): 21 s on 16 vCPUs (AMD EPYC).", "PBEsol bands with spin–orbit coupling of a film, in VASP (11 atoms): 28,284 s on 16 vCPUs (AMD EPYC)."]}